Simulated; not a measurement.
{"formula": "Al2S3", "space_group": "I4_1/amd", "property": "point defect", "of": {"defect": "Be on Al's site", "site": ["Al", "8e", 0, 0.25, 0.2047]}, "method": {"name": "r²SCAN supercell at one k-point, searched from several starting structures in PBEsol, corrected for its size, and set against HSE06's band edges", "program": "VASP 6.6.1, with our DFT code for the band edges and the permittivity, and pydefect 0.10.1 for the correction", "known_error": "Twenty-four acceptors' levels were 0.26 eV from measured ones on average, and mostly too deep, and localised holes were up to 0.8 eV too deep; formation energies were 0.5 eV off for Schottky and Frenkel pairs, nearly all in halides, and a like calculation of neutral oxygen vacancies was 0.8 eV off."}, "notes": ["The remaining notes are on the crystal's structure and ground state.", "The gap in r²SCAN is typically 20 to 30% too narrow, by our tests."], "caution": "Some of these results are doubtful; see the notes after them.", "values": {"host_band_gap_eV": 2.59, "stable_charges": [0, -1], "further_charges_may_be_stable": true, "transition_levels": [{"charges": "0/-1", "above_valence_band_eV": 0.55, "below_conduction_band_eV": 2.04, "kind": "hole localised at the defect"}], "formation_energy_with_fermi_level_at_valence_band_top_eV": {"+1": 1.96, "0": 1.02, "-1": 1.56}, "formation_energy_with_fermi_level_in_mid_gap_eV": 0.27, "growth_for_these_energies": {"favours_the_defect": "most", "chemical_potentials_from_elements_at_0_K_eV": {"Be": -2.53, "Al": -3.11}, "in_equilibrium_with": ["elemental S", "solid BeAl₂S₄ from OQMD"]}, "unpaired_electrons": {"0": 1, "-1": 0}, "capture_of_a_carrier": {"charge_before": 0, "captures": "electron", "zero_phonon_line_eV": 2.04, "relaxation_energy_eV": 0.88, "mean_phonon_energy_meV": 40, "huang_rhys_factor": 22.1, "classical_barrier_to_nonradiative_capture_eV": 0.38, "emission_peak_if_radiative_eV": 1.16, "emission_width_at_300_K_eV": 0.55}}, "structure": {"origin_choice": 2, "cell": {"a": 7.049, "c": 29.966}, "sites": [["Al", "8c", 0, 0, 0], ["Al", "8e", 0, 0.25, 0.2047], ["Al", "16h", 0, 0.0204, 0.6683], ["S", "16h", 0, 0.0072, 0.7496], ["S", "16h", 0, 0.013, 0.078], ["S", "16h", 0, 0.0192, 0.4131]], "relaxed_in": "r²SCAN", "starting_structure": "a calculated one from the Materials Project"}, "ground_state": {"method": "r²SCAN", "program": "our DFT code", "energy_above_hull_meV_per_atom": 0, "magnetic_order": "none"}, "notes_on_the_results": {"notes": ["Charges from +1 to −1 were calculated, in a supercell of 80 atoms whose images lie 10.0 Å apart. There, at one mean-value k-point, away from Γ, VASP relaxed eleven defect structures with PBEsol, and then, with r²SCAN, the best at each charge that the defect held. A relaxation stops, often at its first step in the second functional, once it is predicted to gain under 4 meV more in the first or 8 meV in the second, and that gain is counted. One that runs out of steps may have up to 50 meV left. The size correction (after Kumagai and Oba) uses a static permittivity of 10.2 to 10.7 by axis. Of three sites it is on the one that is lowest at a charge of −1, by 0.92 and 1.00 eV in PBEsol. Its other charges were started only there, and on another site its levels may differ.", "Aligned by the mean electrostatic potential, HSE06's valence-band top lies 0.46 eV below r²SCAN's, and its conduction-band bottom 0.05 eV above r²SCAN's, whose gap is 2.07 eV with the supercell's settings. Unless it is said below, a deep level stays put while those edges move, so its depth changes by that edge's shift.", "At the level (0/−1) the hole is localised on a pair of S that were 3.33 Å apart. Its energy is taken from the orbital that it empties, in the distorted cell with that orbital filled, since r²SCAN would spread it out, and moves with the valence-band top from r²SCAN to HSE06. It isn't known whether the defect can turn positive, since no starting structure put a second hole into the first one's distortion.", "At a charge of −1, it has 4 S at 2.18 Å, where Al had 4 S at 2.27 Å. At a charge of 0 the defect has the localised hole. It is shared by two S, which close from 3.33 to 2.95 Å and hold 44% of its orbital each.", "At a charge of 0 the defect can capture an electron from the conduction-band bottom, which frees 2.04 eV. The atoms then move, by 2.5 amu^½ Å in mass-weighted distance, and give 0.88 eV to phonons, so the emission peaks at 1.16 eV. Of that relaxation, 0.14 eV is the correction for the cell's size, mostly for the ions' polarisation beyond it. The motion and its forces are only those within the cell. By the forces that set off that motion, the phonons' mean energy is 40 meV, and so the Huang–Rhys factor is 22. That makes the band 0.44 eV wide at half its height in the cold, and 0.55 eV at 300 K. The two states' parabolas cross 0.38 eV up, which is the classical barrier to capture without light. Any error in HSE06's gap passes into these energies. Stiff modes rule the phonons' mean energy, so the Huang–Rhys factor is a lower bound. In our tests in GaN, this method's emission peaks were 0.15 to 0.9 eV too low.", "By this method a hole also traps itself in the perfect crystal, by 0.28 eV, so no more than the rest of its depth binds it to the defect.", "With the Fermi level less than 1.02 eV below the conduction-band bottom its energy is below zero, so it would form until it had pushed the Fermi level back.", "Only the nearest neighbours are listed, so longer bonds may be left out. HSE06 often makes so wide a gap too narrow, by a few tenths of an eV or, in the widest, by over 2 eV, so levels may lie further from one edge or both than is given, and one just inside the true gap may be missed. The edges' error also passes into the formation energies of charged states, and of those with a shallow or localised carrier."]}, "run_times": {"this_property": ["Our DFT code, r²SCAN single point (40 atoms, 25 k-points): 17 s on 4 vCPUs (AMD EPYC).", "Our DFT code, HSE06 single point with band energies (40 atoms, 25 k-points, bands at 1 k-point): 2.5 min on 32 vCPUs (AMD EPYC).", "Our DFT code, r²SCAN single point with band energies (40 atoms, 25 k-points, bands at 4 k-points): 9 s on 16 vCPUs (AMD EPYC).", "Our DFT code, r²SCAN DFPT Γ-point phonons, permittivity and Born charges with their ground state (40 atoms, 25 k-points, further k-points of its own for the field's response): 2.0 min on 16 vCPUs (AMD EPYC).", "pydefect, finite-size charge corrections, 14 runs: 2 to 3 s each on 4 vCPUs, summing to 33 s.", "Its runs, timed or not, include those on the perfect crystal, and any on an element, but not those behind its hull of competing phases."]}}